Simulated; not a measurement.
{"material": "amorphous Co₇₉B₁₆Si₅", "nominal_atomic_percent": {"B": 16.0, "Co": 79.0, "Si": 5.0}, "how_its_cells_were_made": "The learned potential PET-OMat-S 1.0 cooled 4 melts of about 100 atoms (starting temperature 2300 to 2800 K) at 63 to 77 K/ps, with its pressure corrected to DFT's, to 45% of their starting temperature, and then to 300 K in a few ps. VASP, in r²SCAN at one k-point, with collinear spin from a ferromagnetic start, then relaxed each glass's atoms and volume at 0 K. So fast a quench leaves more disorder than a real glass has, and the composition may really crystallise or unmix.", "cell": "Number 4 of 4. One cell's values scatter about the glass's.", "atoms_in_the_cell": {"B": 16, "Co": 80, "Si": 5}, "structure": {"method": "A learned potential's quench, relaxed in r²SCAN by VASP.", "cubic_cell_side_angstrom": 10.043, "positions_angstrom": {"B": [[1.6, 7.18, 0.34], [4.69, 8.9, 8.86], [5.01, 9.65, 7.27], [7.18, 2.83, 8.4], [9.18, 3.87, 6.94], [4.81, 3.24, 6.31], [2.35, 9.24, 2.05], [0.28, 7.62, 5.33], [7.61, 9.03, 4.29], [3.64, 6.51, 6.78], [2.0, 0.1, 7.52], [9.42, 5.36, 0.38], [8.9, 5.97, 3.43], [3.76, 2.46, 7.56], [9.69, 1.28, 4.05], [0.75, 2.51, 9.43]], "Co": [[0.91, 3.04, 3.98], [5.63, 1.59, 7.38], [8.84, 4.32, 4.67], [6.08, 7.62, 4.35], [3.62, 7.74, 5.03], [5.12, 1.9, 2.26], [5.02, 5.38, 5.85], [0.72, 6.04, 4.26], [7.53, 9.16, 0.86], [0.75, 4.4, 8.46], [3.19, 4.48, 7.36], [9.46, 9.58, 5.12], [1.68, 8.94, 5.9], [5.08, 2.28, 9.78], [1.43, 1.04, 5.14], [3.99, 6.26, 0.94], [3.38, 8.39, 7.47], [5.59, 4.57, 1.92], [5.12, 1.76, 4.66], [0.04, 6.63, 9.08], [2.99, 2.18, 3.29], [1.06, 0.77, 2.6], [0.14, 4.52, 2.43], [9.05, 9.11, 9.15], [1.32, 8.53, 8.59], [7.4, 1.14, 9.38], [0.92, 8.6, 3.55], [5.64, 7.78, 0.08], [9.39, 3.46, 0.42], [7.52, 9.03, 6.35], [7.98, 5.08, 1.86], [3.65, 3.49, 1.4], [3.24, 9.9, 3.85], [6.79, 3.25, 5.77], [0.99, 4.19, 6.03], [9.2, 2.43, 8.26], [6.91, 3.1, 3.31], [9.0, 2.49, 2.61], [1.61, 6.62, 6.66], [4.92, 6.35, 8.33], [2.43, 4.73, 2.89], [1.42, 0.62, 9.53], [5.44, 9.64, 5.27], [9.44, 2.22, 5.8], [3.66, 0.61, 8.65], [1.61, 5.06, 0.57], [2.28, 7.12, 2.31], [3.2, 0.9, 1.18], [4.39, 6.18, 3.39], [9.43, 1.03, 0.6], [8.08, 7.0, 0.33], [0.57, 8.87, 1.0], [9.43, 5.79, 6.74], [5.78, 4.1, 7.95], [9.57, 8.07, 7.1], [3.15, 8.61, 0.2], [7.65, 7.15, 8.11], [4.35, 8.41, 2.33], [1.56, 2.17, 7.37], [10.04, 6.71, 1.77], [2.98, 2.9, 5.49], [3.51, 0.66, 6.23], [6.35, 5.51, 9.96], [7.54, 1.08, 4.58], [8.81, 10.0, 2.76], [4.65, 3.9, 3.97], [2.58, 6.43, 8.82], [10.03, 0.32, 7.36], [7.05, 3.33, 0.45], [6.79, 5.36, 4.04], [6.15, 9.77, 2.97], [2.72, 2.79, 9.35], [1.39, 2.67, 1.4], [5.33, 0.04, 0.52], [6.24, 6.88, 2.07], [6.61, 9.3, 8.49], [8.26, 4.73, 8.67], [8.41, 7.1, 5.04], [5.62, 7.69, 6.68], [8.21, 7.78, 2.73]], "Si": [[7.24, 1.3, 1.63], [7.15, 5.56, 6.49], [4.06, 4.58, 9.5], [7.79, 1.16, 6.96], [2.82, 5.34, 5.09]]}}, "density": {"method": "The volume that VASP's r²SCAN gave after the learned potential's quench.", "known_error": "Against 31 measured amorphous metals it was 3% high on average, and its root-mean-square error in a change was 9%.", "g_per_cm3": 8.24}}